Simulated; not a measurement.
{"formula": "Y6Al2ON", "space_group": "Fm-3m", "property": "relaxed structure and formation energy", "method": {"name": "r²SCAN", "program": "dft", "known_error": "On compounds other than oxides and halides in our tests, it missed measured formation enthalpies by 0.06 eV per atom and volumes by 1.6% on average. Its competing phases and elements may have used one too. Put on one zero, their energies agreed within 0.13 meV per atom in nine of ten, but about one magnetic run in fifty ended in another state."}, "notes": ["A learned potential took the relaxation's first steps, and DFT finished it. No distortion of lower symmetry was looked for, except any that an order of spins or orbitals brings, so the crystal may be unstable against one.", "The hull is built from a list of measured and predicted phases of these elements, in the same method. Most of those were relaxed by a learned potential and then loosely by DFT, which in a few left the potential's cell as it was.", "In our tests the cohesive energies of 22 transition metals missed by 0.4 eV per atom on average, and a compound carries its elements' errors in proportion.", "The states at the Fermi level are averaged over about 0.1 eV.", "Our list of phases has no other structure of this formula, so none was compared."], "structure": {"cell": {"a": 9.483}, "sites": [["Y", "24e", 0.2519, 0, 0], ["Al", "8c", 0.25, 0.25, 0.25], ["O", "4a", 0, 0, 0], ["N", "4b", 0.5, 0.5, 0.5]], "relaxed_in": "r²SCAN", "before_relaxation": {"source": "a calculated one from the Alexandria database", "space_group": "Fm-3m", "cell": {"a": 9.526}, "sites": [["Y", "24e", 0.2521, 0, 0], ["Al", "8c", 0.25, 0.25, 0.25], ["O", "4a", 0, 0, 0], ["N", "4b", 0.5, 0.5, 0.5]]}}, "values": {"formation_energy_eV_per_atom": -1.282, "energy_above_hull_meV_per_atom": 0, "cohesive_energy_eV_per_atom": 5.24, "band_gap_eV": 0.0, "states_at_fermi_level_per_eV_per_atom": 0.48, "unenhanced_sommerfeld_coefficient_mJ_per_K2_per_mol_of_atoms": 1.13, "density_g_per_cm3": 4.81, "volume_Å3_per_atom": 21.32, "magnetic_order": "none", "dimensions_of_bonding": 3, "is_polar": false, "nearest_neighbours_Å": {"Y–N": 2.35, "Y–O": 2.39, "Y–Al": 3.35}, "neighbours": {"Y": "1 N at 2.35 Å, 1 O at 2.39 Å (N–Y–O 180°), 8 Y (4 at 3.33 and 4 at 3.38 Å) and 4 Al at 3.35 Å", "Al": "12 Y at 3.35 Å [cuboctahedron]", "O": "6 Y at 2.39 Å [OY₆ octahedron]", "N": "6 Y at 2.35 Å [NY₆ octahedron]"}, "lowest_mixture_of_other_formulas": [{"formula": "Y3AlN", "space_group": "Pm-3m", "share_of_atoms": 0.5, "formation_energy_eV_per_atom": -1.059, "structure_is_by_analogy": true}, {"formula": "Y2Al", "space_group": "Pnma", "share_of_atoms": 0.3, "formation_energy_eV_per_atom": -0.336, "structure_is_from": "the Materials Project"}, {"formula": "Y2O3", "space_group": "Ia-3", "share_of_atoms": 0.167, "formation_energy_eV_per_atom": -3.871, "structure_is_from": "the Materials Project"}, {"formula": "Y", "share_of_atoms": 0.033}], "energy_above_that_mixture_meV_per_atom": -6}, "notes_on_the_results": {"notes": ["The formation energy is relative to hcp Y (ferromagnetic in r²SCAN, unlike the real metal; the moments lower it by about 40 meV per atom), fcc Al, O₂ molecules and N₂ molecules.", "The relaxed crystal is itself among the listed phases, one from Alexandria.", "No lower state came from starting with parallel spins. The first, coarse run had moments, which died in the relaxation."]}, "run_times": {"relaxation_and_ground_state": ["The learned potential PET-MAD, first guess at the structure, which DFT may not use (10 atoms): 11 s on 4 vCPUs (AMD EPYC).", "r²SCAN single point, 5 runs (10 atoms): from 9 s (4×4×4 k-mesh, spin-polarised) to 18 s (6×6×6 k-mesh, spin-polarised, light settings) on 4 vCPUs (AMD EPYC), summing to 63 s.", "r²SCAN relaxation (10 atoms, 6×6×6 k-mesh, spin-polarised, 4 steps): 14 s on 16 vCPUs (AMD EPYC).", "r²SCAN single point with band energies (10 atoms, 6×6×6 k-mesh, bands at 45 k-points): 17 s on 4 vCPUs (AMD EPYC).", "Together these used 9.8 vCPU-minutes."]}}